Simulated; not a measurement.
{"molecule": "SiCl3", "what": "The cross section and rate for the ionisation of silicon trichloride by electrons, with its polarisability, in the gas", "formula": "Cl3Si", "about": "Each species is calculated as one molecule in vacuum, in its lowest form found. Molecules are chosen to fill series, and some have never been made.", "series": ["The ions of MCl3, in the gas", "The ions of SiCl2X, in the gas", "The ions of SiX3, in the gas", "The ions of SiH₃₋ₙClₙ, in the gas", "The ions of SiMe₃₋ₙClₙ, in the gas", "The ions of SiEt₃₋ₙClₙ, in the gas", "The ions of Si(iPr)₃₋ₙClₙ, in the gas", "The ions of Si(CF3)₃₋ₙClₙ, in the gas", "The ions of Si(vinyl)₃₋ₙClₙ, in the gas", "The ions of Si(SiH3)₃₋ₙClₙ, in the gas", "The ions of SiF₃₋ₙClₙ, in the gas", "The ions of SiClₙ, in the gas", "The ions of SiCl₃₋ₙBrₙ, in the gas", "The ions of SiCl₃₋ₙIₙ, in the gas", "The ions of SiCl₃₋ₙ(NCO)ₙ, in the gas", "The ions of SiCl₃₋ₙ(NH2)ₙ, in the gas", "The ions of SiCl₃₋ₙ(NMe2)ₙ, in the gas", "The ions of SiCl₃₋ₙ(OH)ₙ, in the gas", "The ions of SiCl₃₋ₙ(OMe)ₙ, in the gas", "The ions of SiCl₃₋ₙ(OEt)ₙ, in the gas", "The ions of SiCl₃₋ₙ(OtBu)ₙ, in the gas", "The ions of SiCl₃₋ₙ(SH)ₙ, in the gas"], "method": {"structure": "The lowest form found of the neutral, a doublet, from starts that the learned potential OrbMol-v2 proposed. It was relaxed in ωB97X-D3(BJ), in PySCF.", "cross_section": "The binary-encounter-Bethe (BEB) model of Kim and Rudd (Phys. Rev. A 50, 3954), a formula with no fitted constant, on the binding and kinetic energies of Hartree–Fock orbitals from PySCF 2.15.1. Those are in def2-TZVP. The level with the largest share (94%) of the orbital that ωB97X-D3(BJ)'s ion lacks is moved to ωB97M-V's vertical ionisation energy, as is any that lies above that, and the others keep Hartree–Fock's energies, which are often too deep. The rates depend strongly on those levels, so they're rougher than the peak. It's the total over all the ions that a collision gives, but leaves out excitation followed by autoionisation. Orbitals of like energies are listed together. Atoms beyond Ne have that basis uncontracted, and SBKJC core potentials, after Huo and Kim (Chem. Phys. Lett. 319, 576). Ionisation from those cores is left out.", "on_G₀W₀'s_levels": "The same sum, on ωB97X-D3(BJ)'s orbitals in that basis, with their binding energies from PySCF's G₀W₀ (density-fitted, by analytic continuation), and with no level moved. Each estimates a band of the photoelectron spectrum, without spin–orbit coupling, though beyond about 20 eV a real band often breaks up into satellites. Levels that DFT puts deeper than 40 eV only keep DFT's energies, and are marked so. A level's make-up is Löwdin's, in the free atoms' orbitals. Each spin has levels of its own, which only roughly stand for the ion's multiplets.", "dipole_and_polarisability": "ωB97M-V without its VV10 term, in PySCF, with all electrons in x2c-TZVPPall and diffuse functions. The polarisability is the electronic part alone, from the dipole in small static fields."}, "checks_against_measurements": ["On 13 measured peak cross sections of main-group molecules (etchants, CO2 and halides of Si, Ga, Ge and Sn), BEB on Hartree–Fock's levels is off by a mean of 1.54 Å² (20.6%), and it misses the limits that were set beforehand (20% in values, 50% in their differences, and 85% of those with the right sign). Its mean signed error is -9.8%, and its largest is 3.71 Å². Its differences between related molecules are 38% off, and 10 of the 11 that are clearly not zero have the right sign. On those 13, BEB on G₀W₀'s levels is off by 22.7%, and misses the limits too. On 7 more (alcohols, oxides of nitrogen and C2H2), which are too few to judge, the two are off by 12.5% and 20.6%, or 16.1% and 19.5% with a rough value for SiMe4.", "The rates, and the cross sections away from the peak, aren't checked.", "On 240 measured photoelectron bands up to 20 eV, of 50 small closed-shell molecules with no metal (matched in order), G₀W₀ is off by a mean of 0.24 eV (1.6%) and at most 1.0 eV, which passes the limit of 3% that was set beforehand. On 58 measured first bands of closed shells, many with heavy atoms, G₀W₀ is off by a mean of 0.15 eV (1.3%) and at most 0.5 eV, which passes the limit of 3% that was set beforehand. Radicals' aren't checked.", "On 16 measured polarisabilities (of hydrides, halides, three metallocenes and OsO4), ωB97M-V is off by a mean of 0.31 Å³ (3.6%), which passes the limit of 6% that was set beforehand, as do its trends. It had no case like this one, so this counts as unchecked."], "vertical_ionisation_energy_eV": {"ωB97M-V": 9.02, "PBE0-D3(BJ)": 9.2, "r²SCAN-D4": 9.18, "B2GP-PLYP-D3(BJ)": 9.12, "CCSD(T)": 9.12}, "Hartree–Fock_orbitals_[binding_eV,kinetic_eV,electrons]": [[10.2, 20.4, 1, "moved to the ionisation energy"], [12.7, 25.0, 2], [13.1, 24.1, 4], [13.8, 22.8, 4], [14.3, 20.1, 1], [15.0, 18.5, 1], [15.6, 21.5, 2], [15.9, 21.8, 2], [18.6, 17.9, 1], [19.6, 16.4, 1], [30.2, 14.9, 4], [31.3, 12.5, 2]], "BEB_cross_section_Å²": {"10 eV": 0.108, "12 eV": 0.328, "15 eV": 1.29, "20 eV": 4.18, "30 eV": 8.1, "50 eV": 11.2, "70 eV": 11.7, "100 eV": 11.2, "200 eV": 8.62, "500 eV": 4.91, "1000 eV": 2.94}, "its_peak": {"eV": 70, "Å²": 11.7}, "BEB_rate_coefficient_for_Maxwellian_electrons_m³_per_s": {"kT = 2 eV": {"value": 2.4e-16, "with_the_methods'_highest_and_lowest_ionisation_energies": [2.2e-16, 2.4e-16]}, "kT = 3 eV": {"value": 2e-15, "with_the_methods'_highest_and_lowest_ionisation_energies": [2e-15, 2e-15]}, "kT = 5 eV": {"value": 1.4e-14, "with_the_methods'_highest_and_lowest_ionisation_energies": [1.4e-14, 1.4e-14]}, "kT = 10 eV": {"value": 8e-14, "with_the_methods'_highest_and_lowest_ionisation_energies": [7.9e-14, 8e-14]}}, "on_G₀W₀'s_levels": {"G₀W₀_levels_[binding_eV,kinetic_eV,electrons,make-up]": [[9.4, 20.5, 1, "41% Cl 3p, 32% Si 3p"], [12.1, 25.3, 2, "100% Cl 3p"], [12.5, 24.3, 4, "98% Cl 3p"], [13.1, 22.9, 4, "98% Cl 3p"], [13.6, 19.6, 1, "82% Cl 3p"], [14.0, 18.6, 1, "73% Cl 3p, 23% Si 3p"], [14.9, 21.6, 4, "80% Cl 3p"], [17.5, 17.6, 1, "58% Cl 3p, 24% Si 3s"], [18.0, 16.7, 1, "52% Cl 3p, 29% Si 3s"], [25.7, 15.0, 4, "86% Cl 3s"], [26.7, 12.4, 2, "76% Cl 3s"]], "BEB_cross_section_Å²": {"10 eV": 0.0539, "12 eV": 0.253, "15 eV": 1.68, "20 eV": 4.98, "30 eV": 9.28, "50 eV": 12.5, "70 eV": 13.0, "100 eV": 12.3, "200 eV": 9.38, "500 eV": 5.31, "1000 eV": 3.17}, "its_peak": {"eV": 67, "Å²": 13.0}, "BEB_rate_coefficient_for_Maxwellian_electrons_m³_per_s": {"kT = 2 eV": 2.6e-16, "kT = 3 eV": 2.4e-15, "kT = 5 eV": 1.7e-14, "kT = 10 eV": 9.2e-14}, "agreement": "Its first level, at 9.44 eV, is 5% above ωB97M-V's vertical ionisation energy. Its peak is 11% above that on Hartree–Fock's levels, and its rate at kT = 3 eV is 16% above theirs."}, "in_ωB97M-V": {"dipole_moment_D": 0.65, "mean_polarisability_Å³": 10.3}, "atoms_in_ωB97X-D3(BJ)_Å": "Si 0.000 0.000 0.000; Cl 1.495 -1.084 -0.865; Cl 0.590 1.945 0.162; Cl -0.375 -0.744 1.861", "run_times": ["ωB97X-D3(BJ) relaxations of a neutral species, with its vibrations, and its single points in four functionals and with spin–orbit coupling, and its ions at that structure, its Hartree–Fock orbitals and its dipole in small fields, in PySCF (4 atoms): 231 s on 4 vCPUs (AMD EPYC).", "ωB97X-D3(BJ) single points of a neutral and its cation, with the neutral's Hartree–Fock orbitals and G0W0 levels, in PySCF (4 atoms): 56 s on 4 vCPUs (Intel Xeon)."]}